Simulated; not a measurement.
{"formula": "BaCu2GeS4", "space_group": "P3_121", "property": "large polarons", "method": {"name": "r²SCAN, by Fröhlich's model and Feynman's solution of it, from the band masses, the Born charges and the vibrations at Γ", "program": "dft", "known_error": "In our tests on six simple semiconductors and halides, the electrons' coupling lay within 20% of the value that follows from measurements in five (listed by Devreese, arXiv:cond-mat/0004497) and was half of it in CuCl (whose measured phonon we took from memory), and holes, edges of d or f bands and compounds of Pb, Bi or Po weren't tested."}, "notes": ["Masses are in electron masses, at the polar phonons' energy from each band edge, and α is the Fröhlich coupling. The model leaves out short-range forces, which can trap a carrier whatever its α.", "Here k is in the reciprocal vectors of the cell that is given.", "The remaining notes are on the crystal's structure and ground state.", "A measured crystal that otherwise matches it is reported with a distortion to a lower symmetry, which the calculated one lacks.", "r²SCAN puts Cu's and Ag's filled d levels too high, so such a compound's gap is typically 0.6 to 1.1 eV too narrow, and can close."], "caution": "Some of these results are doubtful; see the notes after them.", "values": {"electron_frohlich_coupling": 0.481, "electron_polaron_binding_meV": 14, "electron_polaron_mass_m_e": 0.24, "hole_frohlich_coupling": null, "hole_polaron_binding_meV": null, "hole_polaron_mass_m_e": null, "mean_longitudinal_polar_phonon_meV": 29}, "structure": {"cell": {"a": 6.229, "c": 15.446}, "sites": [["Ba", "3a", 0.4318, 0, "1/3"], ["Cu", "6c", 0.0684, 0.4218, 0.4221], ["Ge", "3b", 0.2886, 0, "5/6"], ["S", "6c", 0.0461, 0.5306, 0.0528], ["S", "6c", 0.0944, 0.7632, 0.498]], "relaxed_in": "r²SCAN", "starting_structure": "a measured one from the Crystallography Open Database"}, "ground_state": {"method": "r²SCAN", "program": "dft", "energy_above_hull_meV_per_atom": 0, "magnetic_order": "none"}, "notes_on_the_results": {"notes": ["ε∞ is 7.04 and ε₀ is 10.4, and 1/ε∞ − 1/ε₀, as a mean over directions, is 0.0457. The longitudinal polar modes that screen most lie between 13 and 50 meV. One mean stands for them only roughly.", "Electrons, at Γ: the conductivity mass is 0.22, and α uses ⟨√m⟩² = 0.22. Summed over the polar modes, α is 0.48, and with a mean phonon of 29 meV the length √(ħ/2mω) is 24.7 Å. The polaron is bound by 13.8 meV, and its mass is 0.24. Another valley at K, 0.08 eV further from the gap, is left out.", "Holes, at a point near k = (0, 0, 0.19): the conductivity mass is 1.0, and α uses ⟨√m⟩² = 0.97. Summed over the polar modes, α is 1.02, and with a mean phonon of 29 meV the length √(ħ/2mω) is 11.7 Å. The polaron is bound by 29.5 meV, and its mass is 1.3. With the band's anisotropy, the coupling adds to the polaron's mass, to first order, as α = 1.27 would in a round band. By direction and band, the masses run from about 0.64 to 8.6 or more, so one mass stands for them only roughly. None of these numbers for the holes counts as a value, since in some directions their band turns back short of the energy at which its mass is fitted, so that the fitted masses jump from one direction to the next.", "Each band within 0.12 eV of an edge is calculated out to 0.4 Å⁻¹ from it, and interpolated smoothly between the calculated directions. The conductivity mass is from the carriers' mean squared speed in those bands, by Boltzmann's weights. Their kT is set to two fifths of the phonons' energy, so that a parabolic band's current would be carried at that energy.", "For the coupling and the range of masses, a band is taken as a parabola in each direction, which understates α and the polaron's mass where it flattens further out. Where it doesn't reach the phonons' energy, the parabola is fitted where it comes nearest to that, and is rough. In the coupling, a split-off band counts by its Boltzmann factor at 300 K, or is left out if it's over 0.04 eV away and flat in some direction. A polaron's mass is the conductivity mass times the factor that Feynman's whole solution gives for the ellipsoid that best fits its band.", "With so narrow a calculated gap, ε∞ and a light band's mass can be far off, and the polarons' values with them.", "The remaining notes are on the crystal's structure and ground state.", "The crystal's relaxation began in space group P3_1 with 24 atoms in the primitive cell, and ended within 0.03 Å of the higher symmetry of space group P3_121."]}, "run_times": {"this_property": ["r²SCAN DFPT Γ-point phonons, permittivity and Born charges with their ground state (24 atoms, 50 k-points, further k-points of its own for the field's response): 4.0 min on 16 vCPUs (AMD EPYC).", "r²SCAN single point with band energies, 2 runs (24 atoms, 36 k-points): 32 s (bands at 56 k-points) and 39 s (bands at 70 k-points) on 16 vCPUs (AMD EPYC).", "r²SCAN single point with band energies, 4 runs (24 atoms, 36 k-points): from 16 s (bands at 4 k-points) to 4.8 min (bands at 169 k-points) on 4 vCPUs, summing to 5.6 min.", "Together these used 1.8 vCPU-hours."]}}